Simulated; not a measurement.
{"formula": "Ta4GaC2", "space_group": "Cmcm", "property": "optical response and colour of a metal", "method": {"name": "r²SCAN", "program": "dft", "known_error": "In our tests on 21 metals, its reflectance near 633 nm missed the measured one by 4 percentage points in the median, but by 19 to 28 in copper, TiN and AuAl₂, and in an earlier test by 38 in VN."}, "notes": ["The spectrum is that of independent particles, without local fields or spin–orbit coupling. The free electrons' damping isn't calculated, but taken as 0.1 eV. The transitions between bands are smeared by 0.1 eV, and their lifetimes, which would smooth peaks and dips, are left out.", "A reflectance is a flat surface's at normal incidence, and the colour is that of its mirror reflection in daylight. They and ε are means over polarisations. The film is free-standing and has that mean ε, and the sunlight is AM1.5G. The sphere is far smaller than the wavelength, and a value for a range is a mean over photon energy.", "The lowest plasmon is taken as the first energy at which ε₁ rises through zero with an ε₂ under 2, or under 5 if that zero is sharp. The strongest peak of energy loss can lie far higher. Over 8 eV ε₁ often grazes zero, so the plasmon can be many eV wide, and another zero could have counted. Its energy hasn't been tested against measurement."], "structure": {"cell": {"a": 3.275, "b": 10.547, "c": 11.104}, "sites": [["Ta", "4a", 0, 0, 0], ["Ta", "4c", 0, 0.4171, 0.25], ["Ta", "8f", 0, 0.2645, 0.6089], ["Ga", "4c", 0, 0.1047, 0.25], ["C", "8f", 0, 0.3633, 0.0614]], "relaxed_in": "r²SCAN", "starting_structure": "a calculated one from the Alexandria database"}, "values": {"unscreened_plasma_energy_of_free_electrons_eV": 3.33, "least_unscreened_plasma_energy_over_polarisations_eV": 2.63, "polarisation_of_plasmon_and_onset": "along a", "lowest_plasmon_eV": 22.1, "interband_onset_eV": null, "reflectance_percent": {"450 nm": 48, "550 nm": 53, "633 nm": 55, "650 nm": 55}, "permittivity_at_633_nm": {"ε1": 3.4, "ε2": 25}, "interband_ε2": {"0.5 eV": 67, "0.75 eV": 45, "1 eV": 37, "1.25 eV": 28, "1.5 eV": 26, "2 eV": 25, "3 eV": 14, "5 eV": 11}, "colour_CIELAB": {"L*": 78, "a*": 2, "b*": 5, "C*": 6}, "sunlight_absorbed_by_an_opaque_piece_percent": 44, "daylight_through_a_10_nm_film_percent": 22, "width_of_hyperbolic_range_eV": 0.0, "absorption_of_a_small_sphere_in_water_um2_per_um3": {"400 to 700 nm": 13, "700 to 1350 nm": 4.6}, "mean_interband_ε2_from_800_to_2500_nm": 38}, "ground_state": {"method": "r²SCAN", "program": "dft", "energy_above_hull_meV_per_atom": 63, "magnetic_order": "none"}, "notes_on_the_results": {"notes": ["The free electrons' plasma energy is 3.33 eV (3.9 along a, 2.6 along b and 3.4 along c). The plasmon is given for light polarised along a, where the crystal conducts best. That polarisation's ε₁ first rises through zero at 1.68 eV, but with an ε₂ of 20 that is too damped to count as a plasmon. The lowest zero that is sharp, or has little loss, is the plasmon at 22.10 eV.", "For light polarised along a, the ε₂ of the transitions between bands is already over 1 at 0.3 eV, the lowest energy that is looked at, so no onset is given. A clear window, in which it stays under 1 just above the plasmon, is looked for only where the plasmon lies under 5 eV.", "At 633 nm, depending on the polarisation, it reflects 52% along a, 56% along b and 57% along c, a contrast of 6 points by the unrounded values.", "The absorption of a small sphere of it in water has no strong, clear peak between 0.5 and 5 eV, but rises to 44 μm² per μm³ by 5 eV. The sphere's plasmon needs ε₁ near −3.5 and a small ε₂.", "From 5.77 eV to 7.34 eV, ε₁ is negative for one polarisation and positive for another, and that is the widest of several such stretches. But to count as hyperbolic it has to be larger in size than ε₂ in both, and no such range is 0.05 eV wide. Within that stretch it comes nearest at 6.23 eV, where ε is 0.46 + 8.7i along a, −1.5 + 9.4i along b and 1.3 + 7.8i along c."]}, "run_times": {"this_property": ["r²SCAN single point with independent-particle optics (14 atoms, 324 k-points, 100 empty bands): 23 min on 4 vCPUs (AMD EPYC)."]}}